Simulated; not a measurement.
{"formula": "Ba6PtAgAu", "space_group": "P-31c", "property": "Mössbauer parameters", "of": {"nucleus": "197Au"}, "method": {"name": "r²SCAN", "program": "dft", "known_error": "Those of linear gold(I) were 11 to 38% too small, and those of square-planar gold(III) up to 1.9 mm/s off, most of all where the measured one is near zero."}, "notes": ["Spin–orbit coupling is left out, which can move the gradients at and beside Pt and Au. In our tests it moved some heavy elements' by next to nothing, and Bi's in Bi₂Se₃ by over half.", "The line was fitted to shifts from −1.47 to +2.45 mm/s, so one outside that range may be further off."], "caution": "Some of these results are doubtful; see the notes after them.", "structure": {"cell": {"a": 8.08, "c": 15.239}, "sites": [["Ba", "12i", 0.0125, 0.3489, 0.1318], ["Pt", "2c", "1/3", "2/3", 0.25], ["Ag", "2b", 0, 0, 0], ["Au", "2d", "2/3", "1/3", 0.25]], "relaxed_in": "r²SCAN", "starting_structure": "a calculated one from the Alexandria database"}, "values": {"sites": {"Au": {"isomer_shift_mm_per_s": null, "quadrupole_splitting_mm_per_s": -0.05}}}, "ground_state": {"method": "r²SCAN", "program": "dft", "energy_above_hull_meV_per_atom": 17, "magnetic_order": "none", "kind_of_order_is_decided_in_this_method": false}, "notes_on_the_results": {"notes": ["The parameters are for atoms at rest. Velocities are for the γ ray of 77.3 keV. The splitting has the sign of eQVzz, for the ground level's tabulated quadrupole moment Q of +547 mb (Stone, IAEA, INDC(NDS)-0833, 2021).", "At Au the isomer shift comes out as +8.73 mm/s.", "At Au, a coarser mesh of k-points changes the quadrupole splitting by 0.02 mm/s.", "So its gradient, in 10²¹ V/m², isn't given as a value: Vzz = −0.51 along c and η = 0.", "By Löwdin's projections in the DFT code, Au's d orbitals hold 9.70 electrons, and dxy + dx²−y² − (dxz + dyz)/2 − dz² is −0.01, with z along the axis of Vzz. These counts move charge from anions to cations, so they compare only between sites with like neighbours, and to about 0.03 electron. A positive imbalance makes Vzz more positive, but uneven p orbitals, which aren't counted, often outweigh it.", "The isomer shift is against a source in Pt, from the density at the nucleus by a straight line that is fitted to the measured shifts of 12 sites. It misses those by nearly a fifth of their range, so the shift isn't given as a value."]}, "run_times": {"this_property": ["r²SCAN single point with electric field gradients (18 atoms, 320 k-points): 4.5 min on 4 vCPUs (Intel Xeon).", "r²SCAN single point with electric field gradients on a coarser k-mesh as a check (18 atoms, 144 k-points): 2.7 min on 4 vCPUs (Intel Xeon).", "r²SCAN single point (18 atoms, 144 k-points): 34 s on 16 vCPUs (AMD EPYC).", "Together these used 38 vCPU-minutes."]}}